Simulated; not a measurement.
{"material": "amorphous Si₆₇N₃₃ at 2.723 g/cm³", "family": "covalent amorphous films", "design": {"base": "Si", "second": "N", "second_percent": 33, "third": null, "third_percent": 0, "fourth": null, "fourth_percent": 0, "packing": 103}, "nominal_atomic_percent": {"N": 33.0, "Si": 67.0}, "method": "One cell of this glass, which learned potentials quenched from the melt and DFT then relaxed. One cell's values scatter about the glass's. Springs hindered gas molecules from forming while it was hot, and where there is Si they also hinder any O from bonding to C or H. The density is an input. So fast a quench leaves far more dangling bonds than a real film has, and the composition may really crystallise or unmix. VASP then calculated the cells in r²SCAN+rVV10 at one k-point, without spin. A cell counts as relaxed if no force is over 0.15 eV/Å. A learned potential proposes how the ions follow a strain or a field, and directions in which it slides are pinned. That can leave one cell's modulus a fifth too high. The moduli are Voigt's averages, an upper bound. Neighbours are counted within 0.4 Å of the sum of their covalent radii but not across four-membered rings, and their means are over the atoms other than hydrogen. The mean bond length averages each kind of bond's median, and leaves out bonds to hydrogen. The formation energy is from the elements' crystals and molecules, whose runs had their own cutoff and k-meshes, with no correction. The electrons' responses are plain r²SCAN's. The spectrum is of independent electrons on a finer mesh, with the empty bands raised by HSE06's shift. The index is at 633 nm, from ε∞ in a finite field, with that spectrum's dispersion. A defect's absorption can pull a cell's index below √ε∞.", "check_against_measurements": {"summary": "Against measurements on deposited films, at their measured densities, this method's mean error, and its root-mean-square error in a change, were: Young's modulus 15% high and 31% (9 cases, and 4 with no value); index 31% high and 76% (10 cases, and 7 with no value); dielectric constant κ 4% low and 23% (13 cases, and 1 with no value). Over amorphous materials of all sorts, they were 1% high and 2% for 50 bond lengths, and 1% high and 13% for 53 coordination numbers. The index did no better than predicting no change. No formation energy or thermal conductivity was compared.", "properties": {"Young's modulus": {"bar": "missed, with an error in a change of 31%, against a bar of 22% and 143% for predicting no change", "least_change_taken_as_resolved": "37%"}, "dielectric constant κ": {"bar": "missed, with an error in a change of 23%, against a bar of 15% and 40% for predicting no change", "least_change_taken_as_resolved": "27%"}, "mean bond length": {"bar": "missed, with an error in a change of 2.7% among films, against a bar of 2% and 22% for predicting no change", "least_change_taken_as_resolved": "4%"}, "mean coordination number": {"bar": "missed, with an error in a change of 13% (15% among films), against a bar of 10% and 69% for predicting no change", "least_change_taken_as_resolved": "17%"}}, "failed": {"refractive index": "an error in a change of 76%, against a bar of 3.5% and 18% for predicting no change"}}, "atoms_in_the_cell": {"N": 34, "Si": 69}, "density_g_per_cm3": 2.723, "youngs_modulus_gpa": 159.901, "mean_coordination": 3.709, "mean_bond_length_angstrom": 2.033, "formation_energy_ev_per_atom": -0.458, "pressure_gpa": 1.247, "bulk_modulus_gpa": 111.354, "shear_modulus_gpa": 63.419, "hse06_gap_between_levels_at_gamma_ev": 0.755, "failures": ["It gave no response to a field. Its ε∞ was very uneven or far too large, as a level in the gap can make it, and is left out."], "structure_from_the_learned_potential": {"cubic_cell_side_angstrom": 11.376, "positions_angstrom": {"N": [[9.251, 6.087, 2.674], [9.709, 3.659, 3.861], [9.262, 8.671, 1.611], [8.836, 5.017, 6.282], [2.802, 4.675, 2.035], [4.513, 6.256, 9.167], [11.36, 6.423, 4.438], [5.56, 5.021, 1.75], [4.121, 7.26, 1.086], [6.748, 7.69, 2.241], [7.923, 3.818, 1.603], [3.014, 1.48, 8.993], [1.712, 3.428, 8.31], [3.601, 4.583, 11.103], [4.565, 3.719, 4.084], [7.867, 6.245, 0.33], [3.394, 2.39, 6.297], [4.97, 6.434, 4.008], [7.56, 3.145, 8.459], [10.547, 4.792, 8.548], [2.476, 5.326, 4.693], [1.216, 6.026, 7.064], [1.078, 0.949, 7.036], [9.61, 1.345, 9.166], [4.758, 3.622, 8.467], [7.276, 7.345, 5.094], [3.771, 6.885, 6.566], [7.848, 0.52, 7.654], [9.429, 2.236, 6.279], [6.135, 2.374, 6.259], [0.14, 4.057, 5.981], [6.182, 5.276, 6.844], [7.163, 4.781, 4.109], [6.29, 4.279, 10.585]], "Si": [[6.205, 3.625, 7.469], [6.895, 4.871, 0.7], [8.494, 4.548, 3.056], [2.923, 9.73, 10.16], [7.765, 8.7, 6.106], [2.801, 8.228, 1.756], [8.782, 2.754, 0.522], [7.151, 2.828, 10.151], [4.797, 9.784, 3.92], [0.993, 7.01, 10.487], [6.122, 7.744, 3.851], [2.222, 1.226, 5.748], [6.566, 0.622, 6.511], [2.73, 8.667, 4.03], [7.77, 10.806, 4.879], [4.913, 10.56, 7.353], [7.376, 5.658, 5.595], [8.552, 6.618, 10.098], [6.87, 8.279, 10.039], [2.515, 3.55, 0.673], [1.615, 2.105, 3.578], [1.36, 9.116, 5.966], [5.404, 10.482, 1.203], [11.09, 3.437, 0.218], [9.774, 7.931, 6.926], [9.089, 10.2, 0.774], [6.156, 8.638, 7.828], [11.184, 10.823, 0.007], [11.026, 1.474, 10.176], [3.15, 7.386, 9.547], [10.684, 5.431, 10.196], [10.481, 9.678, 8.238], [0.785, 7.242, 1.396], [9.754, 0.715, 5.341], [2.286, 7.343, 7.371], [3.332, 2.855, 7.969], [0.596, 4.509, 7.624], [9.229, 5.752, 7.857], [0.631, 9.252, 9.907], [4.075, 0.151, 9.261], [3.12, 1.372, 1.861], [5.68, 8.129, 0.862], [5.843, 0.708, 10.712], [8.713, 2.007, 7.832], [8.797, 11.149, 8.898], [10.771, 8.792, 2.511], [8.337, 7.211, 1.719], [0.036, 10.993, 6.602], [6.839, 0.119, 2.81], [0.661, 10.695, 2.169], [4.755, 4.68, 9.848], [2.894, 4.056, 3.642], [4.754, 2.429, 5.211], [4.75, 0.789, 3.552], [7.465, 10.411, 10.574], [4.029, 5.515, 1.16], [2.935, 10.474, 1.063], [5.598, 4.916, 3.463], [10.751, 0.999, 3.216], [3.544, 6.67, 4.899], [5.146, 6.562, 7.537], [10.932, 8.05, 4.828], [11.142, 3.487, 2.742], [0.96, 5.479, 5.439], [9.866, 3.76, 5.591], [1.335, 1.699, 8.613], [3.334, 10.472, 5.68], [8.819, 0.848, 1.863], [11.007, 5.865, 2.83]]}}, "structure_relaxed_by_dft": {"cubic_cell_side_angstrom": 11.376, "positions_angstrom": {"N": [[9.287, 6.059, 2.645], [9.702, 3.647, 3.898], [9.281, 8.678, 1.594], [8.847, 5.014, 6.295], [2.834, 4.715, 2.055], [4.499, 6.275, 9.162], [11.376, 6.385, 4.408], [5.567, 5.043, 1.748], [4.13, 7.29, 1.101], [6.786, 7.67, 2.254], [7.928, 3.822, 1.609], [3.029, 1.474, 8.969], [1.727, 3.422, 8.301], [3.583, 4.611, 11.103], [4.607, 3.728, 4.083], [7.871, 6.247, 0.322], [3.414, 2.399, 6.293], [4.995, 6.442, 4.026], [7.566, 3.158, 8.463], [10.552, 4.754, 8.547], [2.503, 5.318, 4.727], [1.202, 6.037, 7.066], [1.088, 0.963, 7.014], [9.601, 1.318, 9.186], [4.761, 3.648, 8.461], [7.314, 7.352, 5.103], [3.757, 6.911, 6.574], [7.822, 0.524, 7.686], [9.439, 2.22, 6.305], [6.142, 2.362, 6.259], [0.146, 4.05, 5.99], [6.19, 5.294, 6.843], [7.185, 4.807, 4.107], [6.278, 4.295, 10.578]], "Si": [[6.213, 3.635, 7.466], [6.894, 4.867, 0.702], [8.51, 4.537, 3.061], [2.919, 9.734, 10.151], [7.806, 8.702, 6.121], [2.785, 8.252, 1.748], [8.742, 2.755, 0.479], [7.1, 2.806, 10.144], [4.822, 9.746, 3.901], [0.967, 7.009, 10.495], [6.148, 7.745, 3.864], [2.227, 1.262, 5.718], [6.573, 0.609, 6.514], [2.72, 8.665, 4.023], [7.796, 10.804, 4.903], [4.885, 10.561, 7.334], [7.393, 5.663, 5.597], [8.526, 6.569, 10.092], [6.851, 8.291, 10.027], [2.528, 3.581, 0.716], [1.672, 2.166, 3.565], [1.363, 9.106, 5.95], [5.338, 10.465, 1.269], [11.055, 3.386, 0.214], [9.809, 7.915, 6.949], [9.059, 10.193, 0.726], [6.162, 8.652, 7.81], [11.188, 10.841, 0.069], [11.041, 1.465, 10.166], [3.136, 7.39, 9.567], [10.72, 5.384, 10.196], [10.502, 9.694, 8.234], [0.785, 7.218, 1.404], [9.759, 0.714, 5.333], [2.264, 7.366, 7.377], [3.349, 2.857, 7.964], [0.611, 4.507, 7.626], [9.246, 5.716, 7.869], [0.626, 9.28, 9.937], [4.084, 0.144, 9.254], [3.105, 1.401, 1.8], [5.697, 8.156, 0.906], [5.777, 0.773, 10.748], [8.71, 2.001, 7.856], [8.776, 11.132, 8.906], [10.787, 8.815, 2.52], [8.372, 7.203, 1.715], [0.054, 11.001, 6.589], [6.817, 0.089, 2.845], [0.658, 10.746, 2.274], [4.743, 4.699, 9.85], [2.936, 4.073, 3.648], [4.766, 2.428, 5.197], [4.717, 0.755, 3.532], [7.408, 10.431, 10.567], [4.037, 5.547, 1.162], [2.928, 10.488, 1.033], [5.621, 4.932, 3.461], [10.552, 0.979, 3.125], [3.556, 6.681, 4.9], [5.147, 6.582, 7.525], [10.927, 8.004, 4.809], [11.128, 3.364, 2.788], [0.971, 5.462, 5.437], [9.872, 3.745, 5.611], [1.349, 1.691, 8.598], [3.332, 10.504, 5.61], [8.689, 0.829, 1.773], [11.032, 5.794, 2.801]]}}, "run_times": ["melt and quenches on learned NEPs in LAMMPS, and an anneal on PET-MAD-S 1.6, 6 runs (97 to 103 atoms): 3,458 to 4,536 s each on 4 vCPUs (AMD EPYC).", "r²SCAN+rVV10 relaxation in VASP, 6 runs (97 to 103 atoms): 378 to 1,241 s each on 16 vCPUs (AMD EPYC).", "r²SCAN response to a field in VASP, 3 runs (97 to 103 atoms): 1,453 to 2,128 s each on 16 vCPUs (AMD EPYC).", "r²SCAN+rVV10 force constants in VASP, 3 runs (97 to 103 atoms): 465 to 525 s each on 16 vCPUs (AMD EPYC).", "r²SCAN+rVV10 elastic constants in VASP, 6 runs (97 to 103 atoms): 681 to 1,042 s each on 16 vCPUs (AMD EPYC, Intel Xeon).", "HSE06 levels in VASP, 4 runs (97 to 103 atoms): 105 to 148 s each on 16 vCPUs (AMD EPYC).", "r²SCAN optical spectrum in VASP, 4 runs (97 to 103 atoms): 342 to 521 s each on 16 vCPUs (AMD EPYC, Intel Xeon).", "r²SCAN response to a field in VASP (again, by damped steps, as the Born charges had missed their sum rule) (103 atoms): 6,557 s on 16 vCPUs (AMD EPYC).", "r²SCAN response to a field in VASP, with no result: 5,008 s on 16 vCPUs (AMD EPYC)."]}